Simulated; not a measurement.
{"formula": "Cs2KAl3F12", "space_group": "R-3m", "property": "band gap", "method": {"name": "HSE06, without phonons or spin–orbit coupling, but for the values that name the coupling", "program": "dft"}, "notes": ["Coordinates of k are in the reciprocal axes of the conventional cell."], "values": {"band_gap_eV": 9.41, "gap_type": "indirect, but nearly direct", "valence_top_at": "zone-boundary point k = (0, 0, 1.5)", "conduction_bottom_at": "Γ", "least_direct_gap_eV": 9.42, "least_direct_gap_at": "Γ", "band_gap_with_spin_orbit_eV": 9.4}, "structure": {"cell": {"a": 7.07, "c": 18.76}, "sites": [["Cs", "6c", 0, 0, 0.3829], ["K", "3a", 0, 0, 0], ["Al", "9d", 0.5, 0, 0.5], ["F", "18h", 0.1244, 0.8756, 0.1597], ["F", "18h", 0.1541, 0.8459, 0.7402]], "relaxed_in": "r²SCAN", "starting_structure": "a calculated one from the Materials Cloud three-dimensional crystals database, as copied in the data set Massive Atomic Diversity"}, "ground_state": {"method": "r²SCAN", "program": "dft", "energy_above_hull_meV_per_atom": 0, "band_gap_eV": 8.11, "magnetic_order": "none"}, "notes_on_the_results": {"notes": ["The gap with spin–orbit coupling is HSE06's, less the 0.01 eV that the coupling takes from the gap in r²SCAN on this structure."], "on_the_method": {"known_error": "In our tests on 19 halides to which it gave over 6 eV, HSE06 was 2 eV narrower than the measured gap on average."}}, "run_times": {"this_property": ["HSE06 single point with band energies (18 atoms, 25 k-points, bands at 3 k-points): 18 s on 16 vCPUs (AMD EPYC).", "r²SCAN+SOC single point with band energies (18 atoms, 50 k-points, with a search for the band edges over many further k-points): 10 s on 16 vCPUs (AMD EPYC).", "Together these used 7.5 vCPU-minutes.", "Of these, the runs added for a study of the band edges with spin–orbit coupling (methods run: r²SCAN+SOC) used 2.7 vCPU-minutes.", "A calculation may also rest on runs that weren't added for it."]}}